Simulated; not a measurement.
{"property": "binding energies and charge levels of a defect pair", "host": "wurtzite AlN", "formula": "AlN", "space_group": "P6_3mc", "defect": "O on a site of N next to Y on a site of Al", "symbol": "O_N–Y_Al", "method": "The defects' values and the gaps are calculated by DFT, and not measured. The main ones are the hybrid HSE06's, with PBE0's and r²SCAN's beside them where those were obtained. The program is the DFT code, a plane-wave PAW code, at 420 eV, with one mean-value k-point in each supercell. In every functional the cell is held at r²SCAN's lattice, and the host's sites and the distances between them are r²SCAN's. At each charge r²SCAN relaxed many starts in the small cell (sites, bonds made or broken, spins and random moves), and the best of those in the main cell. HSE06 then relaxed the best few at the charges that might be stable, with further starts where a carrier might settle on one atom. PBE0, whose gap is wider, relaxed HSE06's lowest states again. Charged cells have Kumagai and Oba's correction (Phys. Rev. B 89, 195205), by our own code, with the static permittivity. Band edges are the perfect crystal's in the same functional, a hybrid's from a coarse mesh plus r²SCAN's change to a fine one, and they aren't shifted to the measured gap. As a check of the size, r²SCAN's lowest structures were relaxed again in the large cell. There is no spin–orbit coupling, dispersion term or vibrational energy. Each run's spin is collinear and fixed. Open shells with no net spin were tried only on dangling bonds in a covalent crystal, or where some moments had turned over by themselves. Holes on separate anions were mostly tried only with parallel spins, so their net spin is undecided.", "known_error": "Against 60 measured levels of pairs, most of them in Si and none a deep one in an oxide, this method's HSE06 missed by 0.09 eV on average and by at most 0.42, so close levels or spins may be in the wrong order, and 14 of the 60 came out metastable or at or beyond a band's edge. Against 18 measured binding energies HSE06 missed by 0.21 eV on average and by at most 0.74, nearly always binding too strongly. Other functionals' values weren't checked against measurements. Levels in wide-gap oxides and nitrides are probably less sure, since they move with the share of exact exchange. The large cell moved about 95% of r²SCAN's levels and bindings by 0.09 eV or less, though it tends to move a layered host's further. Searching 61 defects again, with three times the random moves, found a lower state in HSE06 for 5 of them, by 0.2 to 0.5 eV, and at 7 of 183 stable charges.", "definitions": "The two parts are nearest neighbours of their kinds of site, and an interstitial lies beside its partner or on an atom beside it. A binding energy is the separate parts' energy less the pair's, so it's positive where they attract. At a fixed charge the parts share it in the cheapest way that their counted states allow, which may leave a hole (h⁺) or an electron (e⁻) to the crystal. At a given Fermi level each has its own stable charge, and electrons come and go at that level. A neutral defect is the lowest of its neutral state and its charged ones with their carriers given to the crystal, at the band's edge or self-trapped. Each charge has the lowest sites, shape and spin that were found for it, so a level may join states on unlike sites. Levels are thermodynamic. Stable charges, structures and unlabelled values are HSE06's. A level at or just beyond an edge is of a localised state, and may lie inside the real gap, above all where HSE06's is too narrow. Another functional's values are for the same charges, from its own valence band, and may lie outside its own gap. They're left out where no such state was obtained in it, or its lowest isn't counted. A state isn't counted if a carrier has over 30% of its weight spread on the far half of the atoms, so shallow, hydrogen-like levels are missing, and such a donor or acceptor shows as charged across the gap. Nor is one in which the host breaks down at an extreme charge, by joining its anions with more holes than the parts bring or by further atoms leaving their sites, though most that have a milder charge's shape do count, as do most pairs with v_O at +2. Such states weren't searched in full. A state's energy is its cell's less the perfect cell's, with its electrons exchanged at the valence band's top and no reservoir for its atoms. Its nearest atoms are in Å from its middle. An atom's moment is the spin in its share of the cell, which can be a neighbour's dangling bond's. A small v is a vacancy.", "notes_with_values_in_HSE06_unless_they_name_another_method": [], "band_gap_eV": {"HSE06": 5.6, "PBE0": 6.32, "r2SCAN": 4.88}, "binding_energies": {"at_fixed_charge": [{"reaction": "O_N(+1) + Y_Al(0) → O_N–Y_Al(+1)", "binding_eV": {"HSE06": 0.56, "PBE0": 0.56, "r2SCAN": 0.57, "r2SCAN_in_the_large_cell": 0.56}}, {"reaction": "O_N(-1) + Y_Al(0) → O_N–Y_Al(-1)", "binding_eV": {"HSE06": 0.83, "PBE0": 0.83, "r2SCAN": 0.82, "r2SCAN_in_the_large_cell": 0.85}}], "by_fermi_level_in_HSE06": [{"fermi_level": "the valence band's top", "reaction": "O_N(+1) + Y_Al(+1) + e⁻ → O_N–Y_Al(+1)", "binding_eV": {"HSE06": 0.44}}, {"fermi_level": "mid-gap", "reaction": "O_N(+1) + Y_Al(0) → O_N–Y_Al(+1)", "binding_eV": {"HSE06": 0.56}}, {"fermi_level": "the conduction band's bottom", "reaction": "O_N(-1) + Y_Al(0) → O_N–Y_Al(-1)", "binding_eV": {"HSE06": 0.83}}], "between_neutral_defects_in_HSE06": {"binding_eV": {"HSE06": 0.86}, "with_their_carriers_in_the_crystal": []}, "further_apart_in_r2SCAN": {"charge": 1, "about": "Some pairings beyond nearest neighbours, on the nearest pair's kinds of site, each relaxed once at its spin, with no search. A negative energy means that it's bound more strongly.", "pairings": [{"sites_apart_Å": 3.08, "energy_above_the_nearest_pair_eV": {"r2SCAN": 0.79}}, {"sites_apart_Å": 3.64, "energy_above_the_nearest_pair_eV": {"r2SCAN": 0.6}}, {"sites_apart_Å": 3.64, "energy_above_the_nearest_pair_eV": {"r2SCAN": 0.63}}, {"sites_apart_Å": 4.37, "energy_above_the_nearest_pair_eV": {"r2SCAN": 0.53}}, {"sites_apart_Å": 4.37, "energy_above_the_nearest_pair_eV": {"r2SCAN": 0.54}}]}}, "stable_charges_in_HSE06": [1, -1], "charge_transition_levels": [{"transition": "(+1/-1)", "above_valence_band_eV": {"HSE06": 5.01, "PBE0": 5.39, "r2SCAN": 4.49, "r2SCAN_in_the_large_cell": 4.47}, "below_conduction_band_in_HSE06_eV": 0.59}], "levels_of_metastable_charges_between": [{"transition": "(+1/0)", "above_valence_band_eV": {"HSE06": 5.01, "PBE0": 5.39, "r2SCAN": 4.4, "r2SCAN_in_the_large_cell": 4.39}, "below_conduction_band_in_HSE06_eV": 0.59}, {"transition": "(0/-1)", "above_valence_band_eV": {"HSE06": 5.01, "PBE0": 5.39, "r2SCAN": 4.57, "r2SCAN_in_the_large_cell": 4.55}, "below_conduction_band_in_HSE06_eV": 0.59}], "parts_alone": {"O_N": {"stable_charges_in_HSE06": [1, -1], "charge_transition_levels": [{"transition": "(+1/-1)", "above_valence_band_eV": {"HSE06": 5.14, "PBE0": 5.52, "r2SCAN": 4.61, "r2SCAN_in_the_large_cell": 4.62}, "below_conduction_band_in_HSE06_eV": 0.46}], "levels_of_metastable_charges_between": [{"transition": "(+1/0)", "above_valence_band_eV": {"HSE06": 5.31, "PBE0": 5.69, "r2SCAN": 4.69, "r2SCAN_in_the_large_cell": 4.69}, "below_conduction_band_in_HSE06_eV": 0.29}, {"transition": "(0/-1)", "above_valence_band_eV": {"HSE06": 4.97, "PBE0": 5.35, "r2SCAN": 4.53, "r2SCAN_in_the_large_cell": 4.54}, "below_conduction_band_in_HSE06_eV": 0.62}]}, "Y_Al": {"stable_charges_in_HSE06": [1, 0], "charge_transition_levels": [{"transition": "(+1/0)", "above_valence_band_eV": {"HSE06": 0.12, "PBE0": 0.48, "r2SCAN": -0.23, "r2SCAN_in_the_large_cell": -0.25}, "below_conduction_band_in_HSE06_eV": 5.48}], "levels_at_or_just_beyond_an_edge_in_HSE06": [{"transition": "(0/-1)", "above_valence_band_eV": {"HSE06": 5.86, "PBE0": 6.24, "r2SCAN": 5.24, "r2SCAN_in_the_large_cell": 5.26}, "below_conduction_band_in_HSE06_eV": -0.26, "below_conduction_band_in_PBE0_eV": 0.08}]}}, "states": [{"method": "HSE06", "charge": 2, "stable_for_fermi_levels_eV": null, "net_spin_μB": 1, "structure": "One Y lies on a 4-fold site of Al, with 4 N at 2.11 to 2.78 Å and 1 O at 2.26 Å. One O lies on a 4-fold site of N, with 3 Al at 1.92 to 1.93 Å and 1 Y at 2.26 Å. Those two atoms are 2.26 Å apart. Its largest moments, in μB, are 0.66 on N.", "energy_eV": {"HSE06": -3497.515}, "of_which_Kumagai_Oba_correction_eV": 1.05}, {"method": "HSE06", "charge": 1, "stable_for_fermi_levels_eV": [0.0, 5.01], "net_spin_μB": 0, "structure": "One O lies 0.38 Å from a 4-fold site of N, with 3 Al at 1.89 to 1.92 Å and 1 Y at 2.19 Å. One Y lies on a 4-fold site of Al, with 4 N at 2.13 to 2.86 Å and 1 O at 2.19 Å. Those two atoms are 2.19 Å apart.", "energy_eV": {"HSE06": -3498.064}, "of_which_Kumagai_Oba_correction_eV": 0.344, "nearest_atoms": ["O -0.90 -0.53 -0.32", "Y 0.90 0.53 0.32", "Al -2.28 0.55 0.41", "Al -0.67 -2.26 0.41", "Al -0.68 -0.40 -2.22", "N 2.71 -0.46 -0.25", "N 0.96 2.58 -0.25", "N 0.95 0.55 2.50"], "next_state_found": {"method": "HSE06", "higher_by_eV": {"HSE06": 0.2}, "net_spin_μB": 0, "structure": "One Y lies on a 4-fold site of Al, with 4 N at 2.13 to 2.90 Å and 1 O at 2.23 Å. One O lies on a 4-fold site of N, with 3 Al at 1.92 Å and 1 Y at 2.23 Å. Those two atoms are 2.23 Å apart."}}, {"method": "HSE06", "charge": 0, "stable_for_fermi_levels_eV": null, "net_spin_μB": 1, "structure": "One Y lies on a 4-fold site of Al, with 4 N at 2.14 to 2.92 Å and 1 O at 2.22 Å. One O lies 0.47 Å from a 4-fold site of N, with 3 Al at 1.83 to 2.01 Å and 1 Y at 2.22 Å. Those two atoms are 2.22 Å apart. Its largest moments, in μB, are 0.26 on Al and 0.23 on Y.", "energy_eV": {"HSE06": -3493.056}, "of_which_Kumagai_Oba_correction_eV": 0}, {"method": "HSE06", "charge": -1, "stable_for_fermi_levels_eV": [5.01, 5.6], "net_spin_μB": 0, "structure": "One O lies between the sites, with 3 Al at 1.77 to 1.93 Å and 1 Y at 2.17 Å. One Y lies on a 4-fold site of Al, with 4 N at 2.16 to 2.88 Å and 1 O at 2.17 Å. A 4-fold site of N is empty, 1.14 Å from the O and 1.70 Å from the Y. Those two atoms are 2.17 Å apart.", "energy_eV": {"HSE06": -3488.046}, "of_which_Kumagai_Oba_correction_eV": 0.053, "nearest_atoms": ["O -0.01 -0.81 0.59", "Y 0.00 1.24 -0.11", "Al -1.63 -1.43 0.26", "Al 1.62 -1.42 0.24", "Al 0.00 -0.51 2.50", "Al 0.02 -0.44 -2.44", "N 1.78 2.39 -0.57", "N -1.77 2.39 -0.57", "N 0.00 1.36 2.18", "N -1.71 -1.41 2.17", "N 1.71 -1.41 2.16"], "next_state_found": {"method": "HSE06", "higher_by_eV": {"HSE06": 0.12}, "net_spin_μB": 0, "structure": "One Y lies on a 4-fold site of Al, with 1 O at 2.11 Å and 4 N at 2.17 to 3.05 Å. One O lies 0.97 Å from a 4-fold site of N, with 2 Al at 1.71 to 1.77 Å and 1 Y at 2.11 Å. Those two atoms are 2.11 Å apart."}}, {"method": "HSE06", "charge": -2, "stable_for_fermi_levels_eV": null, "net_spin_μB": 1, "structure": "One O lies between the sites, with 3 Al at 1.76 to 1.87 Å and 1 Y at 2.17 Å. One Y lies 0.30 Å from a 4-fold site of Al, with 1 O at 2.17 Å, 4 N at 2.20 to 2.85 Å and 1 Al at 2.77 Å. A 4-fold site of N is empty, 1.19 Å from the O and 1.67 Å from the Y. Those two atoms are 2.17 Å apart. Its largest moments, in μB, are 0.25 on Y and 0.13 on Al.", "energy_eV": {"HSE06": -3482.402}, "of_which_Kumagai_Oba_correction_eV": 0.494}, {"method": "HSE06", "charge": -3, "stable_for_fermi_levels_eV": null, "net_spin_μB": 0, "structure": "One Y lies on a 4-fold site of Al, with 1 O at 2.18 Å, 4 N at 2.22 to 2.97 Å and 2 Al at 2.85 to 2.87 Å. One O lies between the sites, with 3 Al at 1.79 to 1.90 Å, 1 Y at 2.18 Å and 1 N at 2.29 Å. A 4-fold site of N is empty, 1.70 Å from the Y and 1.56 Å from the O. Those two atoms are 2.18 Å apart.", "energy_eV": {"HSE06": -3476.585}, "of_which_Kumagai_Oba_correction_eV": 1.33}], "search": {"charges_tried": [-5, -4, -3, -2, -1, 0, 1, 2, 3], "r2SCAN_relaxations_in_the_small_cell": 474, "r2SCAN_relaxations_in_the_main_cell": 45, "HSE06_relaxations": 19}, "host_crystal": {"lattice": "relaxed in r²SCAN", "primitive_cell_Å": ["3.1066 0.0000 0.0000", "-1.5533 2.6904 0.0000", "0.0000 0.0000 4.9785"], "atoms_Å": ["Al 0.0000 1.7936 0.0010", "Al 1.5533 0.8968 2.4902", "N 0.0000 1.7936 1.9008", "N 1.5533 0.8968 4.3900"], "static_permittivity_in_r2SCAN_xx_yy_zz": [7.7, 7.7, 9.1], "supercells": {"small": {"atoms": 72, "nearest_image_Å": 9.6}, "main": {"atoms": 160, "nearest_image_Å": 12.4, "matrix": [[-4, 0, 0], [1, -2, 2], [2, 5, 0]], "k_point": [0.188, 0.145, 0.25]}, "large": {"atoms": 320, "nearest_image_Å": 15.9}}}, "run_times": ["search of many r²SCAN relaxations, four at a time, in the small cell, 12 runs (72 atoms): 343 to 883 s each on 16 vCPUs (AMD EPYC).", "r²SCAN relaxation, in the main cell, 52 runs: 26 to 197 s each on 8 vCPUs (AMD EPYC, Intel Xeon).", "HSE06 band edges, in the primitive cell (4 atoms): 8 s on 32 vCPUs (AMD EPYC).", "r²SCAN band edges, in the primitive cell, 2 runs (4 atoms): 6 to 10 s each on 32 vCPUs (AMD EPYC).", "HSE06 relaxation, in the main cell, 20 runs: 5 to 17 s each on one H100.", "r²SCAN relaxation, in the large cell: 29 s on 32 vCPUs (AMD EPYC).", "r²SCAN relaxation, in the large cell, 4 runs: 4 to 10 s each on one H100.", "PBE0 relaxation, in the main cell, 5 runs: 4 to 9 s each on one H100.", "PBE0 band edges, in the primitive cell (4 atoms): 9 s on 32 vCPUs (AMD EPYC)."]}